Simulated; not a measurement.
{"formula": "Cu10ZnFe4Sn5S20", "space_group": "I-42m", "property": "band gap", "method": {"name": "HSE06, without phonons or spin–orbit coupling, but for the values that name the coupling", "program": "dft", "known_error": "In our tests on 44 magnetic insulators of 3d metals, HSE06 missed the measured gap, mostly an edge of absorption, by 0.7 eV on average, and was usually too wide."}, "notes": ["HSE06 can open a false gap in a magnetic chalcogenide, pnictide or intermetallic compound of V, Cr, Fe, Co or Ni that is really a metal, or make a real gap far too wide: in one of our tests three times the measured one.", "That is with the moments along c, and is only an estimate, since a magnet's band edges may be other states in the two methods.", "The remaining notes are on the crystal's structure and ground state.", "r²SCAN can choose the wrong magnetic order, or give one to a crystal that really has none."], "structure": {"cell": {"a": 5.439, "c": 53.36}, "sites": [["Cu", "4d", 0, 0.5, 0.25], ["Cu", "8h", 0, 0.5, 0.0505], ["Cu", "8h", 0, 0.5, 0.1502], ["Zn", "2a", 0, 0, 0], ["Fe", "4e", 0, 0, 0.2001], ["Fe", "4e", 0, 0, 0.3997], ["Sn", "2b", 0, 0, 0.5], ["Sn", "4e", 0, 0, 0.1004], ["Sn", "4e", 0, 0, 0.2999], ["S", "8i", 0.2389, 0.2389, 0.1737], ["S", "8i", 0.239, 0.239, 0.7735], ["S", "8i", 0.2387, 0.2387, 0.3733], ["S", "8i", 0.2396, 0.2396, 0.5739], ["S", "8i", 0.2424, 0.2424, 0.9732]], "relaxed_in": "r²SCAN", "starting_structure": "a calculated one from the Materials Project"}, "values": {"band_gap_eV": 1.44, "gap_type": null, "least_direct_gap_eV": null, "band_gap_with_spin_orbit_eV": 1.44}, "ground_state": {"method": "r²SCAN", "program": "dft", "energy_above_hull_meV_per_atom": 17, "band_gap_eV": 0.46, "band_gap_with_spin_orbit_eV": 0.46, "magnetic_order": "antiferromagnetic"}, "notes_on_the_results": {"notes": ["Whether the gap is direct is left open, since the calculated cell, of 80 atoms, is nearly 10 copies of a smaller one, whose bands it folds together.", "Spin–orbit coupling doesn't change the gap in r²SCAN on this structure, and so is taken not to change HSE06's."]}, "run_times": {"this_property": ["HSE06 single point with band energies (80 atoms, 9 k-points, bands at 3 k-points, spin-polarised): 13 min on 32 vCPUs (Intel Xeon)."]}}